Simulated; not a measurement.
{"formula": "Sr2PtAl", "space_group": "R3m", "property": "relaxed structure and formation energy", "method": {"name": "r²SCAN+rVV10", "program": "our DFT code", "known_error": "On layered crystals in our tests, it missed measured formation enthalpies by 0.08 eV per atom and volumes by 1.9% on average. Its competing phases and elements may have used any of our builds. Put on one zero, their energies agreed within 0.13 meV per atom in nine of ten, but about one magnetic run in fifty ended in another state."}, "notes": ["A learned potential took the relaxation's first steps, and DFT finished it. No distortion of lower symmetry was looked for, except any that an order of spins or orbitals brings, so the crystal may be unstable against one.", "The values with spin–orbit coupling rest on a further run, with no atom moved. All the others leave it out. In our tests on six compounds, our DFT code and VASP differed by 0.01 eV per atom on average in the coupling's effect on the formation energy.", "The hull is built from a list of measured and predicted phases of these elements, in the same method. Most of those were relaxed by a learned potential and then loosely by DFT, which in a few left the potential's cell as it was.", "In our tests the cohesive energies of 22 transition metals missed by 0.4 eV per atom on average, and a compound carries its elements' errors in proportion.", "The states at the Fermi level are averaged over about 0.1 eV.", "A label such as Sr1 counts that element's sites, in the structure's order.", "The formation energy is relative to fcc Sr (ferromagnetic in r²SCAN+rVV10, unlike the real metal; the moments lower that metal by about 8 meV per Sr atom), fcc Pt and fcc Al.", "Our list of phases has no other structure of this formula, so none was compared."], "values": {"formation_energy_eV_per_atom": -0.669, "energy_above_hull_meV_per_atom": 28, "cohesive_energy_eV_per_atom": 4.11, "band_gap_eV": 0.0, "states_at_fermi_level_per_eV_per_atom": 0.79, "unenhanced_sommerfeld_coefficient_mJ_per_K2_per_mol_of_atoms": 1.86, "density_g_per_cm3": 4.92, "volume_Å3_per_atom": 33.55, "magnetic_order": "none", "formation_energy_with_spin_orbit_eV_per_atom": -0.659, "band_gap_with_spin_orbit_eV": 0.0, "states_at_fermi_level_with_spin_orbit_per_eV_per_atom": 0.82, "dimensions_of_bonding": 2, "is_polar": true, "nearest_neighbours_Å": {"Pt–Al": 2.5, "Sr–Al": 3.31, "Sr–Pt": 3.31}, "neighbours": {"Sr1": "3 Pt at 3.31 Å and 3 Al at 3.31 Å", "Sr2": "3 Al at 3.31 Å and 3 Pt at 3.31 Å", "Pt": "3 Al at 2.50 Å and 6 Sr at 3.31 Å", "Al": "3 Pt at 2.50 Å and 6 Sr at 3.31 Å"}, "lowest_mixture_of_other_formulas": [{"formula": "SrPtAl", "space_group": "P4/nmm", "share_of_atoms": 0.45, "formation_energy_eV_per_atom": -0.916, "structure_is_from": "Alexandria"}, {"formula": "Sr6Pt", "space_group": "Pnma", "share_of_atoms": 0.35, "formation_energy_eV_per_atom": -0.323, "structure_is_from": "Alexandria"}, {"formula": "SrPtAl2", "space_group": "Cmcm", "share_of_atoms": 0.2, "formation_energy_eV_per_atom": -0.863, "structure_is_by_analogy": true}], "energy_above_that_mixture_meV_per_atom": 28}, "structure": {"cell": {"a": 4.325, "c": 24.858}, "sites": [["Sr", "3a", 0, 0, 0], ["Sr", "3a", 0, 0, 0.1745], ["Pt", "3a", 0, 0, 0.4205], ["Al", "3a", 0, 0, 0.754]], "relaxed_in": "r²SCAN+rVV10", "before_relaxation": {"source": "a calculated one from the Alexandria database", "space_group": "R3m", "cell": {"a": 4.389, "c": 24.448}, "sites": [["Sr", "3a", 0, 0, 0], ["Sr", "3a", 0, 0, 0.1738], ["Pt", "3a", 0, 0, 0.4201], ["Al", "3a", 0, 0, 0.7536]]}}, "notes_on_the_results": {"notes": ["The strongest bonds, judged by their lengths, form layers, and the shortest contact between those is Sr–Sr at 4.67 Å.", "The relaxed crystal is itself among the listed phases, one from Alexandria.", "No moments survive from a start with parallel spins."]}, "run_times": {"relaxation_and_ground_state": ["The learned potential PET-MAD, first guess at the structure, which DFT may not use (4 atoms): 15 s on 4 vCPUs (AMD EPYC).", "Our DFT code, r²SCAN+rVV10 single point, 3 runs (4 atoms): from 9 s (256 k-points, light settings) to 16 s (81 k-points, spin-polarised) on 4 vCPUs (AMD EPYC), summing to 39 s.", "Our DFT code, r²SCAN+rVV10 relaxation (4 atoms, 338 k-points, 6 steps): 21 s on 4 vCPUs (AMD EPYC).", "Our DFT code, r²SCAN+rVV10 relaxation (4 atoms, 1,728 k-points, 4 steps): 14 s on 16 vCPUs (AMD EPYC).", "Our DFT code, r²SCAN+rVV10 single point with band energies (4 atoms, 392 k-points, bands at 180 k-points): 25 s on 4 vCPUs (AMD EPYC).", "Our DFT code, r²SCAN+rVV10 single point with density of states (4 atoms, 1,323 k-points): 11 s on 16 vCPUs (AMD EPYC).", "Our DFT code, r²SCAN+rVV10+SOC single point with density of states (4 atoms, 1,323 k-points): 19 s on 16 vCPUs (AMD EPYC).", "Together these used 18 vCPU-minutes."]}}